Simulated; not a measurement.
{"film": "amorphous In–Ga oxide (In:Ga = 1:1)", "defect": "an oxygen vacancy", "method": "Plane-wave PAW DFT in VASP 6.6.1, with the potentials In_d, Ga_d_GW, Zn, O and H, at 450 eV, in a periodic amorphous cell of about 72 metal atoms, made self-consistent at the one k-point (¼, ¼, ¼). Each run begins with a rough one in PBEsol, which in a charged cell gives a BRMIX warning, as it starts from neutral atoms. Every run is a single point at a structure that r²SCAN relaxed in our DFT code, in a cell that a learned potential had quenched. A defect's structure is a minimum from a search about one site. It needn't be the lowest there, nor its charge the stable one. The cell has one defect for about 100 O, and a uniform background cancels any charge. Its O are matched to the perfect film's by the least movement, which also names any vacant site, and a distance from the defect is from the nearest of that site and its H. r²SCAN and LAK are meta-GGAs, and HSE06 is a screened hybrid. A shift is a core electron's binding energy, as XPS sees it, less its element's mean in the perfect cell. An initial-state shift has no hole, and is that of the depth of r²SCAN's 1s level, for the metals too. A shift with the hole comes from the cost in total energy of taking an electron from one atom's O 1s, In 3d, Ga 2p or Zn 2p shell and out of the cell, while the valence electrons relax, without spin, and the atoms and the other core electrons are held. That cost less the 1s level's depth is set against its mean over eight O, or two atoms of that metal, drawn at random from the perfect cell, and the difference is added to the initial-state shift. A defect's cell is aligned with the perfect one on the levels of the half of the atoms that lie furthest from the defect. The atoms described are any hydroxyl's O, the nearest metal to any H on metal and, where electrons are trapped, the nearby metal or pair of metals whose spheres gain most s electrons in r²SCAN. Beside an H, those must also match the metals that hold the electrons in our DFT code. If that leaves no O or no metal, the most changed one is added, which is that within 4 Å whose 1s level the defect moves most, up or down. In, Ga and Zn count as bonded to O within 2.65, 2.35 and 2.5 Å, and to H within 2.45, 2.2 and 2.25, and H to O within 1.3.", "film's_making": "The film is modelled by 8 cubic, periodic and stoichiometric cells of 180 atoms, with no surface and no hydrogen of their own. A learned potential cooled each from a melt, at 10 K/ps from 1,900 to 700 K, at no pressure. r²SCAN relaxed the cells to zero pressure, though a cube keeps a shear stress of about 1 GPa, and aged them: it put a vacancy (neutral, and +2) or a proton at each O, or a hydride beside each metal atom, relaxed, undid that and relaxed again, and kept any form that was over 0.04 eV lower with no O–O or metal–metal bond. A wider search can still find lower ones. A sputtered or ALD film isn't made so, and its structure may differ.", "known_errors": "An initial-state shift can have the wrong sign beside a defect: in our first 450 or so defects, r²SCAN's hole added 0.4 to 1.0 eV at a hydroxyl, and took 0.3 to 1.0 eV from a metal with trapped electrons, 0.2 ± 0.1 from a hydride's metal and 0.1 ± 0.2 from an O beside a vacancy. Beside a charged defect that was alone, with no free carriers, the shifts would be roughly 0.2 eV higher for each positive charge and lower for each negative one, which can be 100% of them, and that isn't added. The few drawn atoms leave the zero of the shifts with a hole unsure by about 0.04 eV, or 8% of a shift of 0.5 eV. In five defects' cells, a cutoff of 600 eV or four k-points moved r²SCAN's shifts by at most 0.01 eV, or 2% of their mean size. Between gases, such shifts were within about 5% of those of PySCF with all electrons, though each metal had only two or three gases. No larger cell was tried, and no second code has repeated a film.", "lab_check": "Against hydroxyls' measured O 1s shifts in eight crystalline hydroxides and oxyhydroxides, r²SCAN's were 14% (0.16 eV) off on average, mostly too small, which passes our bar of 25%. LAK's and HSE06's were 12% off. In amorphous InGaZnO₄, ZnGa₂O₄ and ZnAl₂O₄, seven separations of O 1s from a metal's line, less the same in that metal's own oxide, were 92% (0.23 eV) off in r²SCAN, which misses that bar, though the sources themselves scatter by 0.1 to 0.3 eV. The shifts of metal–metal bonds in GaSe and InSe had the right sign and were 33% too small, but are too few for a test. No shift at a vacancy or a hydride was checked.", "series": "XPS shifts: oxygen vacancies in amorphous In–Ga oxide (In:Ga = 1:1)", "cell": {"name": "cell 7, site 87", "atoms_with_no_defect": "In36 Ga36 O108", "side_Å": 13.26, "film's_density_g/cm³": 6.02}, "charge": "0", "metals_about_the_vacant_site_in_the_perfect_film": "InGa2", "atoms_within_4_Å_of_the_defect_or_described_below,_by_their_numbers_in_this_cell,_xyz_in_Å": "the vacant site: 0.00 0.00 0.00; Ga 49: 1.35 -0.16 0.65; In 10: -0.39 -1.12 -1.14; O 97: 1.48 1.63 1.17; Ga 48: -0.13 2.43 0.77; O 155: -1.32 2.16 -0.63; O 138: 1.22 -0.97 2.34; O 98: -1.13 1.67 2.24; O 107: -2.33 -0.62 -1.87; O 91: 3.07 -0.29 -0.24; O 76: -1.39 -1.68 2.23; O 95: 1.46 2.33 -1.49; Ga 67: -2.10 0.04 2.49; O 157: -0.15 0.16 -3.29; O 111: 1.15 -2.09 -2.33; O 135: 1.19 -3.13 0.68; In 26: -0.27 2.20 -2.62; O 146: -1.14 -3.17 -0.88; Ga 66: 0.32 -2.64 2.30; O 121: -3.36 0.13 1.16; Ga 43: -3.51 0.05 -0.69", "atoms": [{"line": "O 1s of atom 97", "is": "the most changed O within 4 Å", "neighbours_(and_how_many_O_each_metal_has)": "Ga at 1.84 Å (4 O), Ga at 1.88 Å (3 O), In at 2.17 Å (6 O)", "from_the_defect_Å": 2.49, "in_the_perfect_film": "Ga at 1.86 Å (4 O), Ga at 1.90 Å (5 O), In at 2.10 Å (6 O)", "moved_from_there_Å": 0.18, "initial-state_shift_in_r²SCAN_eV": -0.03, "of_which_the_change_from_the_perfect_film_eV": 0.34, "shift_with_the_hole_eV": {"r²SCAN": 0.03, "LAK": 0.02, "HSE06": 0.03}}, {"line": "In 3d of atom 10", "is": "a metal with a share of the trapped electrons", "neighbours": "O at 2.14, 2.18, 2.20 and 2.51 Å; nearest metal Ga at 2.67 Å", "from_the_defect_Å": 1.65, "in_the_perfect_film": "O at 2.03, 2.08, 2.11, 2.13 and 2.32 Å; nearest metal Ga at 3.02 Å", "moved_from_there_Å": 0.41, "s_electrons_gained_in_r²SCAN": 0.13, "initial-state_shift_in_r²SCAN_eV": 0.47, "of_which_the_change_from_the_perfect_film_eV": 0.28, "shift_with_the_hole_eV": {"r²SCAN": -0.02, "LAK": -0.01, "HSE06": -0.06}}, {"line": "Ga 2p of atom 49", "is": "a metal with a share of the trapped electrons", "neighbours": "O at 1.88, 1.88 and 1.94 Å; nearest metal In at 2.67 Å", "from_the_defect_Å": 1.5, "in_the_perfect_film": "O at 1.82, 1.83, 1.86 and 1.88 Å; nearest metal Ga at 2.78 Å", "moved_from_there_Å": 0.34, "s_electrons_gained_in_r²SCAN": 0.07, "initial-state_shift_in_r²SCAN_eV": 0.27, "of_which_the_change_from_the_perfect_film_eV": 0.33, "shift_with_the_hole_eV": {"r²SCAN": -0.18, "LAK": -0.24, "HSE06": -0.19}}], "other_atoms_within_4_Å": {"columns": "the atom (and its neighbours), its distance from the defect in Å, its initial-state shift in r²SCAN, and the change in that from the perfect film, in eV", "rows": ["Ga 48 (4 O, was 5 O) 2.55 0.35 0.37", "O 155 (In2Ga) 2.61 0.32 0.32", "O 138 (InGa2) 2.82 0.02 -0.12", "O 98 (Ga3) 3.01 0.39 0.19", "O 107 (In2Ga) 3.05 0.15 -0.09", "O 91 (In3Ga) 3.09 0.64 -0.17", "O 76 (Ga3) 3.12 0.05 0.03", "O 95 (In2Ga) 3.12 -0.37 -0.05", "Ga 67 (4 O) 3.26 0.15 0.14", "O 157 (In3Ga) 3.30 0.14 -0.23", "O 111 (In3Ga) 3.34 0.00 -0.26", "O 135 (InGa2) 3.42 -0.20 -0.11", "In 26 (5 O) 3.43 -0.08 -0.01", "O 146 (In2Ga) 3.48 0.29 -0.24", "Ga 66 (5 O) 3.52 -0.12 -0.01", "O 121 (InGa2) 3.56 0.20 0.04", "Ga 43 (4 O) 3.57 -0.01 0.00"]}, "initial-state_shifts_in_r²SCAN_of_the_cell's_107_O": {"mean_change_from_the_perfect_film_of_the_13_within_4_Å_eV": -0.03, "greatest_eV": {"here": 1.07, "at_the_same_sites_in_the_perfect_film": 1.08}, "number_over_+0.8_eV": {"here": 1, "at_the_same_sites_in_the_perfect_film": 2}}, "mean_seconds_for_one_hole_on_16_vCPUs,_with_the_last_two_starting_from_r²SCAN's_orbitals": {"the start in PBEsol": 327, "r²SCAN": 511, "LAK": 667, "HSE06": 2814}, "run_times": ["r²SCAN ground state, with core levels and field gradients, in VASP, 2 runs (179 to 180 atoms): 663 to 1,041 s each on 16 vCPUs (AMD EPYC).", "single points with a core hole in r²SCAN, then LAK, then HSE06, in VASP, 3 runs (179 atoms): 3,153 to 6,210 s each on 16 vCPUs (AMD EPYC, Intel Xeon).", "LAK ground state, with core levels and field gradients, in VASP (179 atoms): 1,111 s on 16 vCPUs (AMD EPYC).", "HSE06 ground state, with core levels and field gradients, in VASP (179 atoms): 3,544 s on 16 vCPUs (AMD EPYC)."]}